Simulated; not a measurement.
{"material": "amorphous Hf₀.₉Al₀.₁O₁.₉₅ on GaN", "family": "amorphous insulators on GaN and silicon carbide", "design": {"channel": "GaN", "host": "Hf", "guest": "Al", "share": 0.1, "nitrogen": 0}, "what": "one cell of amorphous Hf₀.₉Al₀.₁O₁.₉₅", "formula": "Al4Hf31O68", "method": "Quenched from the melt with the learned potential PET-MAD, which also gave the vibrations, and relaxed with its cell in r²SCAN (our DFT code). The gap with vibrations is from one snapshot, so its difference from the gap at rest is noisy. A gap is at Γ. It passes over one filled level for every 20 anions, and up to as many empty ones that are spread over fewer than ten atoms. The optical permittivity is from r²SCAN in VASP.", "check_against_measurements": {"summary": "Barriers for holes were compared with 18 photoemission values from three groups, mostly of simple oxides on GaN. A change of insulator within one group's values was 0.63 eV off, against 1.03 eV for predicting no change, but among the metal oxides alone it was hardly better than predicting no change. Barriers for electrons failed the same check (1.6 eV off, no better than no change), and oxynitrides, the interface's own dipole and the other properties are unchecked.", "properties": {"barrier for holes": {"bar": "missed, with an error in a change of 0.63 eV, where 0.5 was allowed and predicting no change gives 1.03", "least_change_taken_as_resolved": "0.65 eV"}}, "failed": {"barrier for electrons": "an error in a change of 1.63 eV, against a bar of 0.50 and 1.60 for predicting no change"}}, "known_limit": "Against 12 measured cases on GaN and SiC, ten of this method's conduction edges were within about 0.8 eV, as often high as low. MgO's was about 3 eV too low, and that of an oxide of Al and Ti 1.5 eV too high. So a change in the barrier for electrons between insulators was no better than predicting none.", "caveats": ["By our own rule, a cell is partly crystallised if its cations' strongest Bragg peak is over half a perfect crystal's. Glassy ones have 0.15 to 0.4 of it, and some lie between.", "The hybrid's gaps of these glasses can miss those of real films by about 2 eV either way. Silica's is 9.9 eV against a measured 8.9 (Afanas'ev and Stesmans, 2000), and MgO's barriers on GaN are 2.3 eV for holes and 0.1 for electrons, against a measured 1.2 and 2.8 (Supardan and colleagues, 2019)."], "quench_ps": 14.4, "partly_crystallised": false, "density_g_cm3": 8.435, "optical_permittivity_zz": 3.957, "gap_ev": {"r2scan": 4.796, "hse06": 5.893, "dielectric_dependent_pbe0": 6.679, "dielectric_dependent_pbe0_with_vibrations": 6.128}, "cations": {"Al": {"anions_around": 4.0, "median_bond_angstrom": 1.757}, "Hf": {"anions_around": 6.387, "median_bond_angstrom": 2.103}}, "largest_force_left_ev_angstrom": 0.051, "structure_from_learned_potential": {"lattice_angstrom": [[10.975, 0.0, 0.0], [0.0, 10.975, 0.0], [0.0, 0.0, 10.975]], "sites_fractional": [["Al", 0.7032, 0.7937, 0.4647], ["O", 0.0029, 0.3124, 0.2503], ["Hf", 0.4026, 0.6845, 0.0294], ["Hf", 0.7114, 0.4913, 0.372], ["Hf", 0.812, 0.6179, 0.8469], ["Hf", 0.9385, 0.2899, 0.4335], ["O", 0.3404, 0.6717, 0.5673], ["O", 0.8791, 0.4602, 0.4683], ["O", 0.3218, 0.1404, 0.8843], ["O", 0.7123, 0.7794, 0.8543], ["O", 0.0666, 0.9307, 0.3263], ["O", 0.1523, 0.8923, 0.6125], ["Hf", 0.1577, 0.4237, 0.295], ["O", 0.3879, 0.6409, 0.2093], ["Hf", 0.7389, 0.0817, 0.9971], ["O", 0.2096, 0.9153, 0.8595], ["O", 0.9175, 0.141, 0.9543], ["Hf", 0.7389, 0.3565, 0.7103], ["O", 0.2634, 0.3869, 0.9014], ["Hf", 0.4837, 0.285, 0.5544], ["Al", 0.7415, 0.1869, 0.2736], ["Hf", 0.2809, 0.7999, 0.7013], ["O", 0.8673, 0.1231, 0.3507], ["O", 0.2852, 0.5276, 0.3844], ["O", 0.7523, 0.3099, 0.3703], ["O", 0.1322, 0.4222, 0.7142], ["Hf", 0.4545, 0.4665, 0.2353], ["O", 0.098, 0.158, 0.754], ["O", 0.5301, 0.5523, 0.3792], ["O", 0.6134, 0.0961, 0.2421], ["O", 0.7468, 0.924, 0.0913], ["Hf", 0.3854, 0.9586, 0.9392], ["O", 0.7765, 0.6561, 0.0322], ["O", 0.6274, 0.4223, 0.1989], ["Hf", 0.0827, 0.0649, 0.9177], ["Hf", 0.1369, 0.5209, 0.8784], ["O", 0.2972, 0.3676, 0.1833], ["O", 0.734, 0.6411, 0.4972], ["O", 0.7524, 0.9097, 0.3592], ["Hf", 0.3983, 0.6942, 0.3915], ["Hf", 0.26, 0.286, 0.7367], ["O", 0.2436, 0.7918, 0.3333], ["Hf", 0.0665, 0.7363, 0.3372], ["O", 0.4311, 0.9456, 0.2645], ["O", 0.4466, 0.3084, 0.7529], ["Hf", 0.0981, 0.7989, 0.9864], ["O", 0.108, 0.3742, 0.4603], ["O", 0.5489, 0.0466, 0.9891], ["O", 0.6032, 0.1692, 0.6621], ["O", 0.3797, 0.9099, 0.567], ["Hf", 0.2366, 0.952, 0.2188], ["Hf", 0.2285, 0.0312, 0.5257], ["O", 0.3068, 0.8487, 0.0759], ["O", 0.1874, 0.6446, 0.7375], ["O", 0.2646, 0.0829, 0.3543], ["O", 0.9877, 0.6411, 0.9223], ["O", 0.1239, 0.2121, 0.0252], ["Hf", 0.8252, 0.8961, 0.7528], ["O", 0.3174, 0.1563, 0.6135], ["O", 0.1112, 0.9672, 0.0767], ["O", 0.9703, 0.9052, 0.8807], ["Hf", 0.2146, 0.5265, 0.5721], ["Hf", 0.5392, 0.9956, 0.6076], ["O", 0.7319, 0.0292, 0.8262], ["O", 0.8328, 0.4284, 0.0272], ["O", 0.7828, 0.2164, 0.123], ["O", 0.6904, 0.2624, 0.8797], ["O", 0.682, 0.8797, 0.6022], ["O", 0.4068, 0.7858, 0.8634], ["Hf", 0.9061, 0.6154, 0.561], ["O", 0.0531, 0.124, 0.5026], ["Hf", 0.6043, 0.9059, 0.2369], ["Al", 0.981, 0.1379, 0.6479], ["O", 0.0566, 0.4468, 0.0378], ["Hf", 0.9267, 0.5785, 0.1158], ["O", 0.5558, 0.7909, 0.0888], ["Hf", 0.5276, 0.173, 0.8391], ["O", 0.2223, 0.6491, 0.9816], ["O", 0.6741, 0.4924, 0.8422], ["O", 0.4556, 0.31, 0.3603], ["Hf", 0.436, 0.1371, 0.2938], ["O", 0.4941, 0.2841, 0.0099], ["O", 0.0793, 0.6282, 0.495], ["Hf", 0.9563, 0.2901, 0.0707], ["O", 0.0637, 0.5675, 0.2552], ["O", 0.3309, 0.3877, 0.5873], ["O", 0.0149, 0.7516, 0.1446], ["O", 0.9204, 0.7822, 0.4504], ["O", 0.8168, 0.5787, 0.2586], ["O", 0.8646, 0.4942, 0.7106], ["O", 0.8817, 0.7245, 0.707], ["Al", 0.6968, 0.791, 0.013], ["O", 0.9027, 0.999, 0.6203], ["O", 0.8768, 0.2557, 0.6214], ["Hf", 0.9239, 0.9719, 0.4308], ["O", 0.6301, 0.3958, 0.5736], ["O", 0.3323, 0.1029, 0.1299], ["O", 0.5604, 0.7916, 0.385], ["Hf", 0.6389, 0.4075, 0.0092], ["O", 0.5028, 0.1082, 0.4649], ["O", 0.4921, 0.5249, 0.0358], ["Hf", 0.3081, 0.2617, 0.0312], ["O", 0.4715, 0.0012, 0.7741]]}, "structure_after_r2scan": {"lattice_angstrom": [[10.867, -0.223, -0.028], [-0.223, 11.141, -0.033], [-0.028, -0.033, 10.946]], "sites_fractional": [["Al", 0.702, 0.7932, 0.4619], ["O", 0.999, 0.3139, 0.2502], ["Hf", 0.4019, 0.6822, 0.0284], ["Hf", 0.7091, 0.4899, 0.3723], ["Hf", 0.8106, 0.6192, 0.8431], ["Hf", 0.9338, 0.2961, 0.4378], ["O", 0.341, 0.6741, 0.5639], ["O", 0.8751, 0.4613, 0.4721], ["O", 0.3157, 0.1376, 0.8927], ["O", 0.7115, 0.776, 0.8539], ["O", 0.0674, 0.9292, 0.3216], ["O", 0.1541, 0.885, 0.6098], ["Hf", 0.1525, 0.4283, 0.2911], ["O", 0.3848, 0.6381, 0.2056], ["Hf", 0.7382, 0.08, 0.9885], ["O", 0.2101, 0.9115, 0.8546], ["O", 0.9178, 0.1435, 0.9425], ["Hf", 0.7381, 0.3536, 0.711], ["O", 0.2562, 0.3839, 0.9039], ["Hf", 0.4808, 0.2869, 0.5564], ["Al", 0.7486, 0.1823, 0.2756], ["Hf", 0.2824, 0.796, 0.697], ["O", 0.8676, 0.1248, 0.363], ["O", 0.2861, 0.5268, 0.3837], ["O", 0.7521, 0.3107, 0.3634], ["O", 0.1292, 0.4192, 0.7117], ["Hf", 0.4513, 0.4679, 0.2352], ["O", 0.1022, 0.1572, 0.7535], ["O", 0.5295, 0.5538, 0.3773], ["O", 0.6175, 0.0917, 0.2492], ["O", 0.7475, 0.9258, 0.0847], ["Hf", 0.3845, 0.9541, 0.9357], ["O", 0.7751, 0.654, 0.0311], ["O", 0.6237, 0.425, 0.1987], ["Hf", 0.0829, 0.0636, 0.9178], ["Hf", 0.133, 0.5177, 0.8758], ["O", 0.2899, 0.3748, 0.1807], ["O", 0.7331, 0.6433, 0.494], ["O", 0.7578, 0.9068, 0.3562], ["Hf", 0.3954, 0.6932, 0.3874], ["Hf", 0.2579, 0.2916, 0.7374], ["O", 0.243, 0.7892, 0.3317], ["Hf", 0.0631, 0.737, 0.3353], ["O", 0.433, 0.9439, 0.2579], ["O", 0.4464, 0.3157, 0.7584], ["Hf", 0.1028, 0.7981, 0.9841], ["O", 0.1055, 0.3796, 0.4595], ["O", 0.5467, 0.0522, 0.9924], ["O", 0.6055, 0.1824, 0.6708], ["O", 0.387, 0.9163, 0.5752], ["Hf", 0.2378, 0.9505, 0.2196], ["Hf", 0.2329, 0.0308, 0.536], ["O", 0.302, 0.8452, 0.0734], ["O", 0.1864, 0.6398, 0.7336], ["O", 0.275, 0.0678, 0.3659], ["O", 0.9871, 0.6377, 0.9199], ["O", 0.1195, 0.209, 0.0326], ["Hf", 0.8251, 0.894, 0.7509], ["O", 0.3242, 0.1624, 0.6187], ["O", 0.1163, 0.9679, 0.0721], ["O", 0.9692, 0.9055, 0.8807], ["Hf", 0.2128, 0.5245, 0.5693], ["Hf", 0.5497, 0.0034, 0.6155], ["O", 0.727, 0.0231, 0.8174], ["O", 0.8277, 0.4242, 0.0363], ["O", 0.7907, 0.2028, 0.1247], ["O", 0.69, 0.261, 0.8866], ["O", 0.6809, 0.8794, 0.5992], ["O", 0.4076, 0.7881, 0.8601], ["Hf", 0.9052, 0.6189, 0.5598], ["O", 0.0623, 0.121, 0.5056], ["Hf", 0.6062, 0.9059, 0.2342], ["Al", 0.9829, 0.1392, 0.6462], ["O", 0.0533, 0.4462, 0.0352], ["Hf", 0.925, 0.5758, 0.1146], ["O", 0.5562, 0.7895, 0.0862], ["Hf", 0.5191, 0.1807, 0.8452], ["O", 0.2219, 0.6471, 0.9764], ["O", 0.6748, 0.4866, 0.8396], ["O", 0.4519, 0.3078, 0.3608], ["Hf", 0.4431, 0.1335, 0.3003], ["O", 0.49, 0.2869, 0.0131], ["O", 0.0789, 0.6273, 0.491], ["Hf", 0.9547, 0.288, 0.0691], ["O", 0.0656, 0.5702, 0.2505], ["O", 0.3312, 0.3916, 0.5886], ["O", 0.0182, 0.751, 0.1414], ["O", 0.9233, 0.7848, 0.4532], ["O", 0.8204, 0.5802, 0.2619], ["O", 0.8672, 0.4961, 0.7111], ["O", 0.88, 0.7261, 0.7054], ["Al", 0.6998, 0.7882, 0.0126], ["O", 0.9042, 0.9995, 0.6203], ["O", 0.8802, 0.2553, 0.6228], ["Hf", 0.9292, 0.9722, 0.4304], ["O", 0.634, 0.3971, 0.5717], ["O", 0.3277, 0.1124, 0.1449], ["O", 0.5597, 0.7904, 0.3791], ["Hf", 0.6349, 0.4117, 0.0093], ["O", 0.5109, 0.1118, 0.4727], ["O", 0.4915, 0.5285, 0.0318], ["Hf", 0.3025, 0.2605, 0.0366], ["O", 0.4701, 0.0099, 0.7769]]}, "run_times": ["r²SCAN and HSE06 on the channel's crystal in our DFT code (4 atoms): 11 s on 16 vCPUs (Intel Xeon).", "melt, quench and vibrations of the glass with PET-MAD, 6 runs (103 atoms): 2,058 to 2,235 s each on 4 vCPUs (AMD EPYC).", "r²SCAN relaxation of the glass in our DFT code, 6 runs (103 atoms): 117 to 565 s each on 16 vCPUs (AMD EPYC, Intel Xeon).", "levels of the glass in our DFT code, once with HSE06 and twice with dielectric-dependent PBE0, 6 runs (103 atoms): 446 to 1,844 s each on 16 vCPUs (AMD EPYC, Intel Xeon).", "melt and quench of the insulator on the channel with PET-MAD, 10 runs (286 atoms): 1,303 to 2,314 s each on 16 vCPUs (AMD EPYC).", "r²SCAN relaxation of the stack in our DFT code, 10 runs (376 atoms): 416 to 977 s each on 16 vCPUs (AMD EPYC)."]}